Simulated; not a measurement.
{"formula": "Sr2Se3", "space_group": "C2/c", "property": "dielectric response", "method": {"name": "r²SCAN perturbation theory for the field, and r²SCAN+rVV10 finite displacements for the vibrations, at 0 K", "program": "dft", "known_error": "In our tests against measurements, in r²SCAN, electronic permittivities of main-group and closed-shell compounds were typically 4% too high (65 crystals), and static ones under 20 were 4% off (85, mostly measured at room temperature)."}, "notes": ["The indices and the reflectance, at normal incidence, hold well below the gap and above the vibrations, and the polarisability is by Clausius and Mossotti's relation. A single permittivity is a mean over directions, and the single index and the reflectance follow from the mean electronic permittivity. The principal indices are listed lowest first, and the birefringence is their spread.", "Tensors have x along a and y in the plane of a and b, and a Born tensor is that of the atom at its site's listed position, with a row for each direction of the field. An element's sites are numbered in the structure's order.", "The listed frequencies are harmonic, at Γ and transverse, with each degenerate set given once. Stability away from Γ wasn't calculated.", "The remaining notes are on the crystal's structure and ground state.", "The gap in r²SCAN+rVV10 is typically 20 to 30% too narrow, by our tests."], "structure": {"cell": {"a": 9.913, "b": 8.059, "c": 8.436, "beta": 123.27}, "sites": [["Sr", "8f", 0.1637, 0.2158, 0.1573], ["Se", "4e", 0, 0.9304, 0.25], ["Se", "8f", 0.1321, 0.4668, 0.4019]], "relaxed_in": "r²SCAN+rVV10", "starting_structure": "a calculated one from the Open Quantum Materials Database"}, "values": {"static_permittivity": 16.6, "electronic_permittivity": 7.06, "ionic_permittivity": 9.57, "refractive_index": 2.66, "principal_refractive_indices": [2.23, 2.261, 3.332], "birefringence": 1.102, "reflectance_below_the_gap": 0.205, "electronic_polarisability_Å3_per_formula_unit": 22.5, "static_permittivity_tensor": [[18.1, 0, 9.0], [0, 10.7, 0], [9.0, 0, 21.2]], "electronic_permittivity_tensor": [[7.07, 0, 2.91], [0, 5.11, 0], [2.91, 0, 9.01]], "born_charges_e": [{"site": "Sr", "mean": 2.51, "tensor": [[2.45, -0.11, -0.18], [-0.09, 2.63, 0.08], [-0.26, -0.13, 2.44]]}, {"site": "Se1", "mean": -2.94, "tensor": [[-3.21, 0, -0.94], [0, -2.14, 0], [-1.37, 0, -3.48]]}, {"site": "Se2", "mean": -1.04, "tensor": [[-0.85, 0.55, 0.66], [0.11, -1.56, 0.21], [0.95, 0.67, -0.7]]}], "infrared_active_frequencies_cm-1": [73, 79, 82, 109, 113, 124, 125, 141, 144, 156, 164, 215], "permittivity_that_each_adds": [4.56, 0.21, 0.1, 0.41, 1.18, 0.66, 0.7, 0.0, 0.26, 0.67, 0.81, 0.01], "other_optical_frequencies_cm-1": [64, 70, 74, 84, 84, 89, 93, 119, 121, 135, 143, 153, 165, 175, 217], "highest_polar_longitudinal_frequency_cm-1": 218}, "ground_state": {"method": "r²SCAN+rVV10", "program": "dft", "energy_above_hull_meV_per_atom": 79, "magnetic_order": "none"}, "notes_on_the_results": {"notes": ["Of the 9.57 that the ions add to the mean permittivity, 4.56 comes from the vibration at 73 cm⁻¹ (kinetic energy 69% Se and 31% Sr), 1.18 from that at 113 cm⁻¹ (53% Sr and 47% Se) and 0.81 from that at 164 cm⁻¹ (62% Sr and 38% Se). The polar vibrations' mean frequency, weighted by what each adds and taken over inverse squares, is 90 cm⁻¹.", "The lowest optical vibration's kinetic energy is 77% Sr and 23% Se, and the highest one's 95% Se.", "The structure's symmetry forbids piezoelectricity."]}, "run_times": {"this_property": ["r²SCAN+rVV10 finite-difference Γ-point phonons with their ground state (10 atoms, 60 k-points): 77 s on 16 vCPUs (Intel Xeon).", "r²SCAN DFPT permittivity and Born charges with their ground state (10 atoms, 60 k-points, further k-points of its own for the field's response): 83 s on 16 vCPUs (Intel Xeon).", "Together these used 43 vCPU-minutes."]}}